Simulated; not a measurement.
{"material": "amorphous Si₅₂Ca₄₈ oxide", "family": "silicate glasses and oxynitrides", "design": {"base": "Si", "second": "Ca", "second_percent": 48, "third": null, "third_percent": 0, "fourth": null, "fourth_percent": 0, "nitrogen": 0}, "nominal_atomic_percent": {"Ca": 19.05, "O": 60.32, "Si": 20.63}, "method": "One cell of this glass, which learned potentials quenched from the melt and DFT then relaxed. One cell's values scatter about the glass's. Springs kept the hot anions from pairing. So fast a quench leaves more disorder than a real glass has, and the composition may really crystallise or unmix. VASP then calculated the cells in r²SCAN+rVV10 at one k-point, without spin. A cell counts as relaxed if no force is over 0.15 eV/Å. A learned potential proposes how the ions follow a strain or a field, and directions in which it slides are pinned. That can leave one cell's modulus a fifth too high. The moduli are Voigt's averages, an upper bound. Neighbours are counted within 1.32 times the cation's usual distance to its three nearest anions, and their means are over the cations. The mean bond length averages each kind of bond's median. The formation energy is from the elements' crystals and molecules, whose runs had their own cutoff and k-meshes, with no correction. The electrons' responses are plain r²SCAN's. The spectrum is of independent electrons on a finer mesh, with the empty bands raised by HSE06's shift. Tauc's line is fitted where α is 30,000 to 200,000 per cm, and no gap is given where it ends well below the cells' lowest transitions. The index is at 633 nm, from ε∞ in a finite field, with that spectrum's dispersion.", "check_against_measurements": {"summary": "Against measurements on dense films and bulk glasses of oxides and oxynitrides, this method's mean error, and its root-mean-square error in a change, were: density 1% low and 5% (45 cases); Young's modulus 18% low and 21% (29 cases); index 1% high and 3% (34 cases); dielectric constant κ 3% low and 37% (76 cases); Tauc gap 13% low and 23% (31 cases, and 1 with no value). Over amorphous materials of all sorts, they were 1% high and 2% for 50 bond lengths, and 1% high and 13% for 53 coordination numbers. No formation energy or thermal conductivity was compared.", "properties": {"density": {"bar": "met", "least_change_taken_as_resolved": "12%"}, "Young's modulus": {"bar": "missed, with an error in a change of 21% (23% among films), against a bar of 11% and 64% for predicting no change", "least_change_taken_as_resolved": "26%"}, "refractive index": {"bar": "missed, with an error in a change of 4.1% among films, against a bar of 3.5% and 19% for predicting no change", "least_change_taken_as_resolved": "7%"}, "dielectric constant κ": {"bar": "missed, with an error in a change of 37% (45% among films), against a bar of 15% and 90% for predicting no change", "least_change_taken_as_resolved": "57%"}, "Tauc gap": {"bar": "missed, with an error in a change of 23%, against a bar of 9% and 39% for predicting no change", "least_change_taken_as_resolved": "26%"}, "mean bond length": {"bar": "missed, with an error in a change of 2.7% among films, against a bar of 2% and 22% for predicting no change", "least_change_taken_as_resolved": "4%"}, "mean coordination number": {"bar": "missed, with an error in a change of 13% (15% among films), against a bar of 10% and 69% for predicting no change", "least_change_taken_as_resolved": "17%"}}}, "atoms_in_the_cell": {"Ca": 19, "O": 61, "Si": 21}, "density_g_per_cm3": 2.73, "youngs_modulus_gpa": 66.558, "mean_coordination": 4.85, "mean_bond_length_angstrom": 2.035, "formation_energy_ev_per_atom": -3.218, "bulk_modulus_gpa": 50.484, "shear_modulus_gpa": 25.994, "failures": [], "structure_from_the_learned_potential": {"cubic_cell_side_angstrom": 11.253, "positions_angstrom": {"Ca": [[5.501, 4.808, 10.344], [1.04, 4.065, 4.094], [9.07, 9.226, 1.274], [10.194, 8.895, 5.303], [0.963, 6.872, 10.416], [5.513, 5.581, 4.785], [9.353, 4.904, 8.082], [2.813, 9.928, 6.68], [9.021, 5.208, 4.736], [8.445, 6.009, 1.543], [3.442, 1.211, 9.138], [6.385, 10.76, 10.527], [6.692, 8.98, 6.675], [9.424, 0.166, 7.602], [3.222, 5.196, 7.25], [7.743, 0.239, 4.479], [4.543, 1.759, 5.399], [8.447, 2.696, 10.34], [0.554, 10.371, 10.218]], "O": [[7.244, 4.806, 3.101], [7.666, 7.884, 2.471], [4.59, 10.655, 4.974], [10.978, 8.584, 9.247], [10.694, 7.27, 1.246], [5.347, 3.32, 4.089], [7.078, 0.024, 6.601], [6.516, 7.616, 8.662], [0.711, 10.428, 5.842], [9.734, 0.346, 5.384], [7.307, 1.23, 0.366], [10.24, 7.111, 7.065], [3.233, 6.014, 4.971], [1.497, 2.822, 8.029], [8.01, 4.077, 6.469], [7.043, 6.343, 10.988], [1.409, 6.734, 3.196], [2.98, 3.209, 1.276], [4.618, 8.686, 9.903], [7.421, 6.832, 5.077], [2.721, 3.349, 5.748], [7.175, 4.09, 8.91], [11.219, 5.069, 5.88], [6.025, 2.318, 7.234], [2.119, 8.708, 11.013], [8.909, 6.984, 9.218], [9.586, 1.863, 1.541], [7.798, 1.035, 8.889], [2.608, 10.328, 9.041], [10.117, 7.087, 3.838], [1.372, 2.282, 10.523], [0.629, 1.879, 5.595], [10.12, 3.955, 3.264], [10.377, 3.323, 9.211], [0.276, 9.104, 3.057], [1.739, 4.904, 10.894], [0.532, 3.357, 1.546], [1.182, 7.517, 5.725], [2.911, 1.002, 6.847], [11.172, 0.832, 8.886], [4.587, 2.555, 10.568], [8.939, 9.218, 7.574], [4.424, 1.155, 1.762], [10.944, 10.555, 0.994], [4.434, 8.246, 7.258], [2.141, 10.889, 1.92], [5.63, 3.535, 1.443], [7.787, 8.943, 10.637], [5.347, 0.138, 8.615], [5.43, 4.777, 6.889], [7.982, 9.303, 4.742], [3.035, 8.645, 4.32], [7.342, 2.074, 2.925], [3.942, 10.705, 11.225], [4.255, 6.188, 9.083], [4.504, 9.864, 2.419], [8.206, 10.964, 2.343], [9.35, 4.21, 0.635], [0.284, 0.417, 3.457], [1.251, 6.138, 8.029], [5.613, 8.276, 4.182]], "Si": [[3.697, 10.968, 1.572], [9.78, 8.097, 8.343], [0.581, 10.56, 2.307], [6.419, 3.449, 2.914], [4.848, 7.61, 8.669], [2.287, 7.205, 4.521], [3.265, 9.493, 10.263], [1.65, 3.527, 0.369], [10.153, 3.392, 1.759], [6.671, 3.876, 7.357], [1.909, 2.23, 6.556], [7.288, 8.041, 4.002], [0.438, 6.378, 6.689], [4.459, 9.404, 3.985], [4.418, 2.561, 0.904], [0.054, 0.417, 5.071], [8.116, 1.176, 1.736], [0.382, 2.345, 9.174], [7.505, 7.495, 9.99], [11.227, 7.476, 2.746], [6.56, 0.875, 7.864]]}}, "structure_relaxed_by_dft": {"cubic_cell_side_angstrom": 11.228, "positions_angstrom": {"Ca": [[5.488, 4.802, 10.319], [1.038, 4.049, 4.087], [9.053, 9.204, 1.272], [10.158, 8.877, 5.288], [0.939, 6.856, 10.397], [5.498, 5.585, 4.794], [9.373, 4.888, 8.048], [2.797, 9.901, 6.666], [8.996, 5.196, 4.732], [8.419, 5.994, 1.531], [3.444, 1.195, 9.112], [6.383, 10.728, 10.519], [6.676, 8.967, 6.662], [9.401, 0.169, 7.576], [3.208, 5.161, 7.251], [7.697, 0.236, 4.465], [4.56, 1.743, 5.389], [8.435, 2.701, 10.32], [0.543, 10.354, 10.185]], "O": [[7.235, 4.809, 3.105], [7.655, 7.865, 2.46], [4.612, 10.636, 4.948], [10.956, 8.568, 9.217], [10.662, 7.26, 1.23], [5.331, 3.329, 4.095], [7.065, 0.034, 6.589], [6.499, 7.589, 8.631], [0.704, 10.398, 5.823], [9.696, 0.332, 5.354], [7.269, 1.247, 0.363], [10.214, 7.096, 7.04], [3.221, 6.006, 4.973], [1.53, 2.818, 8.023], [8.002, 4.055, 6.462], [7.019, 6.328, 10.967], [1.412, 6.738, 3.172], [2.982, 3.218, 1.285], [4.612, 8.661, 9.882], [7.409, 6.823, 5.086], [2.72, 3.333, 5.715], [7.173, 4.09, 8.906], [11.204, 5.053, 5.87], [5.999, 2.317, 7.252], [2.108, 8.688, 11.002], [8.893, 6.957, 9.191], [9.561, 1.843, 1.542], [7.794, 1.031, 8.88], [2.598, 10.292, 9.009], [10.093, 7.073, 3.831], [1.38, 2.257, 10.513], [0.604, 1.875, 5.618], [10.097, 3.924, 3.281], [10.373, 3.32, 9.202], [0.253, 9.103, 3.042], [1.707, 4.889, 10.862], [0.533, 3.337, 1.553], [1.174, 7.514, 5.704], [2.915, 0.987, 6.823], [11.159, 0.83, 8.845], [4.567, 2.559, 10.534], [8.904, 9.198, 7.549], [4.419, 1.157, 1.762], [10.909, 10.558, 0.982], [4.414, 8.226, 7.23], [2.142, 10.863, 1.915], [5.631, 3.53, 1.441], [7.783, 8.922, 10.601], [5.343, 0.113, 8.609], [5.42, 4.774, 6.888], [7.958, 9.29, 4.727], [3.025, 8.642, 4.302], [7.322, 2.073, 2.924], [3.932, 10.691, 11.186], [4.226, 6.169, 9.065], [4.504, 9.829, 2.395], [8.159, 10.928, 2.328], [9.325, 4.195, 0.65], [0.304, 0.445, 3.448], [1.247, 6.132, 8.015], [5.597, 8.238, 4.161]], "Si": [[3.697, 10.944, 1.56], [9.754, 8.079, 8.316], [0.576, 10.558, 2.295], [6.406, 3.452, 2.919], [4.831, 7.586, 8.643], [2.283, 7.199, 4.506], [3.256, 9.465, 10.239], [1.646, 3.514, 0.376], [10.13, 3.37, 1.772], [6.661, 3.87, 7.356], [1.913, 2.22, 6.54], [7.273, 8.019, 3.992], [0.44, 6.37, 6.668], [4.459, 9.38, 3.965], [4.415, 2.563, 0.902], [0.044, 0.421, 5.059], [8.083, 1.172, 1.731], [0.401, 2.338, 9.157], [7.49, 7.47, 9.959], [11.197, 7.468, 2.733], [6.547, 0.871, 7.862]]}}, "run_times": ["melt and quench on the learned potential PET-MAD-S 1.6 (with VASP's single points, to correct its pressure), 4 runs (101 atoms): 5,262 to 8,154 s each on 4 vCPUs (AMD EPYC).", "r²SCAN+rVV10 relaxation in VASP, 6 runs (98 to 101 atoms): 262 to 722 s each on 16 vCPUs (AMD EPYC, Intel Xeon).", "r²SCAN response to a field in VASP, 4 runs (98 to 101 atoms): 833 to 2,798 s each on 16 vCPUs (AMD EPYC, Intel Xeon).", "r²SCAN+rVV10 force constants in VASP, 4 runs (98 to 101 atoms): 438 to 782 s each on 16 vCPUs (AMD EPYC, Intel Xeon).", "r²SCAN+rVV10 elastic constants in VASP, 6 runs (98 to 101 atoms): 718 to 1,155 s each on 16 vCPUs (AMD EPYC, Intel Xeon).", "HSE06 levels in VASP, 4 runs (98 to 101 atoms): 130 to 306 s each on 16 vCPUs (AMD EPYC, Intel Xeon).", "r²SCAN optical spectrum in VASP, 4 runs (98 to 101 atoms): 481 to 603 s each on 16 vCPUs (AMD EPYC, Intel Xeon).", "melt and quench on the learned potential PET-MAD-S 1.6, 2 runs (98 atoms): 3,573 to 4,563 s each on 4 vCPUs (AMD EPYC, Intel Xeon)."]}